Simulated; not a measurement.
{"formula": "AuSb2As", "space_group": "R-3m", "property": "Bader charges", "method": {"name": "r²SCAN, with Bader's analysis of the density", "program": "our DFT code", "known_error": "In our tests on over 100 crystals, our DFT code's and VASP's mean charges of an element differed by 0.01 e in the median, and by about 0.3 e at most, in perchlorates, where our DFT code's match a calculation with all the electrons."}, "notes": ["A Bader charge is not an oxidation state: in a salt it's usually smaller, and in an alloy it also counts how the atoms share the space.", "Our own script averages the atoms' charges, and gives any maximum of the density on a bond between two like atoms of a non-metal or metalloid to those atoms.", "Electrons between the atoms, as in an electride, count as an atom's unless the density has a maximum there.", "The values leave out spin–orbit coupling."], "structure": {"cell": {"a": 4.019, "c": 20.242}, "sites": [["Au", "3a", 0, 0, 0], ["Sb", "6c", 0, 0, 0.2523], ["As", "3b", 0, 0, 0.5]], "relaxed_in": "r²SCAN", "starting_structure": "a calculated one from the Alexandria database"}, "values": {"mean_charges_e": {"Au": -0.61, "Sb": 0.5, "As": -0.39}, "mean_basin_volumes_Å3": {"Au": 24.1, "Sb": 23.5, "As": 23.3}}, "ground_state": {"method": "r²SCAN", "program": "our DFT code", "energy_above_hull_meV_per_atom": 60, "magnetic_order": "none"}, "notes_on_the_results": {"notes": ["The remaining notes are on the crystal's structure and ground state.", "Another structure of this formula, one from Alexandria in space group Pmm2, lies 19 meV per atom below the crystal."]}, "run_times": {"this_property": ["Our DFT code, r²SCAN single point with Bader charges (4 atoms, 2,704 k-points): 29 s on 4 vCPUs (Intel Xeon)."]}}